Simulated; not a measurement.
{"formula": "LaScNi2Ga2", "space_group": "P-3m1", "property": "surface energy and work function", "of": {"face": "(1 0 -1 1)", "terminations": ["Sc, with Ni at 0.48 Å beneath it as cut", "Ni, with Ga at 1.06 Å beneath it as cut"]}, "method": {"name": "r²SCAN on a slab", "program": "dft", "known_error": "In our r²SCAN tests, work functions were 0.2 eV too low on average and up to 0.7 (37 faces of 16 crystals), and five elements' mean surface energies within 21% of measurement; compounds' are untested."}, "notes": ["The slab has no spin, so any moment that Ni would take up at the face is left out.", "The surface stress is rough: in our test on one face of a metal, it went from 0.8 to 1.9 N/m with the mesh and the thickness.", "The cut breaks 11.9 La–Ni (3.30 Å), 8.9 Sc–Ga (2.82 Å), 8.9 Sc–Ni (2.79 Å), 5.9 La–Ga (3.26 Å), 5.9 Ni–Ga (2.47 Å) and 3.0 La–Sc (3.48 Å) bonds per nm², for the two new faces together.", "The slab's two sides differ, so its energy and stress are their means, and any pair of numbers is in the order of the terminations.", "The slab is bare and stoichiometric. A learned potential (PET-OMat) chose its cut and starting positions, from which r²SCAN relaxed it, with its middle held. A reconstruction may have been missed, and no other thickness was tried."], "structure": {"cell": {"a": 4.274, "c": 6.969}, "sites": [["La", "1a", 0, 0, 0], ["Sc", "1b", 0, 0, 0.5], ["Ni", "2d", "1/3", "2/3", 0.3138], ["Ga", "2d", "1/3", "2/3", 0.6953]], "relaxed_in": "r²SCAN", "starting_structure": "a calculated one from the Alexandria database", "slab": {"atoms": 30, "thickness_A": 16.3, "surface_cell": {"a": 4.27, "b": 8.18, "gamma": 74.8}}}, "values": {"mean_surface_energy_J_per_m2": 1.34, "work_function_eV": [2.8, 3.67], "mean_tensile_surface_stress_averaged_over_directions_N_per_m": 0.4, "outer_atoms_move_out_from_slab_middle_A": [{"Sc": -0.02}, {"Ni": -0.47}]}, "ground_state": {"method": "r²SCAN", "program": "dft", "energy_above_hull_meV_per_atom": 32, "magnetic_order": "none"}, "notes_on_the_results": {"notes": ["Another cut of this face gives 1.31 J/m²."]}, "run_times": {"this_property": ["The learned potential PET-OMat, first guess at the structure, which DFT may not use (6 atoms): 10 s on 4 vCPUs (AMD EPYC).", "The learned potential PET-OMat, screening and relaxations of candidate slabs, 4 runs (at most 112 atoms): from 40 s (1 face) to 5.2 min (12 faces) on 16 vCPUs, summing to 7.6 min.", "r²SCAN relaxation in a fixed cell, 6 runs (cell with vacuum): from 16 s (12 atoms, 81 k-points, 8 steps) to 2.9 min (30 atoms, 45 k-points, 6 steps) on 16 vCPUs, summing to 10 min.", "r²SCAN single point, 4 runs: from 22 s (6 atoms, 1,690 k-points) to 1.9 min (6 atoms, 1,872 k-points) on 4 vCPUs (Intel Xeon), summing to 4.4 min.", "r²SCAN single point, 8 runs: from 52 s (12 atoms, 1,040 k-points) to 3.3 min (48 atoms, 52 k-points, cell with vacuum) on 16 vCPUs, summing to 12 min.", "Together these used 8.4 vCPU-hours.", "These runs were for 6 cuts of its faces together."]}}